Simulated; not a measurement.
{"formula": "V2N", "space_group": "P-31m", "property": "electron–phonon coupling and superconductivity", "method": {"name": "Harmonic phonons and their coupling to the electrons by linear response in r²SCAN, without spin–orbit coupling, and then the isotropic Eliashberg equations, with an assumed μ* of 0.13, the conventional value (arXiv:cond-mat/9604124), which we take at the phonons' root mean square energy", "program": "dft", "known_error": "In our tests on 39 superconductors it gave 0.3 to 5.5 times the measured transition temperature, and typically 1.3 times, on 20 its λ was typically 1.5 times the value inferred from experiment, and a few metals that hardly superconduct, or don't, got transitions of up to 12 K."}, "notes": ["The mesh of phonons stands for a supercell 14 Å wide. The electrons' smearing of 0.4 eV, with which the phonons were calculated, can hide a weak charge-density wave. For the sums over the Fermi surface, the phonons and their coupling were interpolated onto a much denser mesh.", "In our test, V and two compounds of Ni got three to five times their measured transitions, and other crystals that are rich in V, Cr or Ni may too.", "Our own script gets the gap at 0 K, which is Δ and not 2Δ, from the isotropic transition by Mitrović's fit, the coherence length from that gap, and the penetration depth from λ and the plasma energy, as means over directions for a crystal without defects."], "values": {"electron_phonon_coupling_lambda": 0.45, "lambda_by_the_element_that_moves": {"V": 0.4, "N": 0.04}, "three_lowest_branches_share_of_lambda_percent": 34, "most_strongly_coupled_share_of_the_zone_that_gives_half_of_lambda_percent": 42, "superconducting_temperature_K": 1.1, "superconducting_temperature_at_other_mu_star_K": {"0.10": 2.2, "0.16": 0.5}, "superconducting_temperature_anisotropic_K": 1.3, "superconducting_temperature_by_mcmillans_formula_K": 1.3, "superconducting_temperature_by_allen_and_dynes_formula_K": 1.3, "superconducting_gap_meV": 0.17, "gap_spread_percent": 72, "london_penetration_depth_nm": 67, "coherence_length_nm": 250, "sommerfeld_coefficient_with_phonon_enhancement_mJ_per_K2_per_mol_of_formula_units": 5.4, "states_of_both_spins_at_fermi_level_per_eV_per_atom": 0.53, "plasma_energy_eV": 3.5, "root_mean_square_fermi_speed_1e6_m_per_s": 0.3, "coupling_weighted_logarithmic_mean_phonon_energy_meV": 27, "coupling_weighted_root_mean_square_phonon_energy_meV": 33, "lambda_times_mean_square_phonon_energy_meV2": 500, "phonon_energy_below_which_half_of_lambda_lies_meV": 26, "highest_phonon_energy_meV": 83}, "structure": {"cell": {"a": 4.874, "c": 4.519}, "sites": [["V", "6k", 0.3371, 0, 0.2455], ["N", "1a", 0, 0, 0], ["N", "2d", "1/3", "2/3", 0.5]], "relaxed_in": "r²SCAN", "starting_structure": "a calculated one from the Materials Project"}, "ground_state": {"method": "r²SCAN", "program": "dft", "energy_above_hull_meV_per_atom": 0, "magnetic_order": "none"}, "notes_on_the_results": {"notes": ["The anisotropic transition temperature is from equations that let the gap vary over the Fermi surface, and follow the density of states away from the Fermi level. At a quarter of that temperature, the middle 90% of the states at the Fermi level have gaps of 0.11 to 0.24 meV, a spread of 72% of their mean.", "With an eighth of the points on the mesh for the Fermi surface, λ comes out within 1%, and the transition within 0.1 K. The full mesh's density of states is within 3% of the converged one. The phonons' own mesh wasn't refined. The phonons were calculated directly at none of the wavevectors that would double the primitive cell, so an instability there could be missed."]}, "run_times": {"this_property": ["r²SCAN single point, 2 runs (9 atoms): 3 s (5×5×5 k-mesh) and 21 s (1,100 k-points) on 4 vCPUs (Intel Xeon).", "r²SCAN relaxation (9 atoms, 8×8×8 k-mesh, 5 steps): 11 s on 4 vCPUs (AMD EPYC 9R45).", "r²SCAN DFPT electron–phonon coupling with its ground state, Boltzmann resistivity and Eliashberg equations (9 atoms, 6×6×6 k-mesh, 3×3×3 q-mesh, 18×18×18 fine k- and q-mesh): 5.7 min on 60 vCPUs (Intel Xeon).", "Together these used 5.7 vCPU-hours."]}}